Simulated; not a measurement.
{"formula": "La4CeN5", "space_group": "I4", "property": "plasma frequency and Fermi velocity", "method": {"name": "r²SCAN", "program": "The DFT code and BoltzTraP2 26.3.1", "known_error": "In our tests on 28 metals, its plasma frequencies missed the measured ones by 13% in the median and were mostly too high, most of all in the magnets Fe and FeSn, at 1.7 and 2.6 times the measured."}, "notes": ["BoltzTraP2 interpolated the bands from 414 irreducible k-points. The sums over the Fermi surface are at 300 K, without spin–orbit coupling. The plasma frequency is Drude's, unscreened. All electrons are taken to have one mean free path λ, which isn't calculated. Correlations that make electrons heavier are left out.", "Where Ce's 4f states lie at the Fermi level, their correlation can make the real velocity and plasma frequency far lower.", "The remaining notes are on the crystal's structure and ground state.", "r²SCAN leaves the 4f electron of trivalent Ce at the Fermi level, which can make an insulator a metal. A partly filled 4f shell has several states in r²SCAN, and a calculation can end in one that is up to 0.1 eV per atom above the lowest."], "structure": {"cell": {"a": 8.276, "c": 5.256}, "sites": [["La", "8c", 0.1023, 0.2987, 0], ["Ce", "2a", 0, 0, 0.4909], ["N", "2a", 0, 0, 0.0272], ["N", "8c", 0.094, 0.2813, 0.5009]], "relaxed_in": "r²SCAN", "starting_structure": "a calculated one from the Alexandria database"}, "values": {"plasma_frequency_eV": 2.38, "rms_fermi_velocity_1e5_m_per_s": 3.56, "resistivity_times_mean_free_path_1e-16_ohm_m2": 31.6, "lowest_plasma_frequency_eV": 2.22, "highest_plasma_frequency_eV": 2.67, "resistivity_times_mean_free_path_along_best_axis_1e-16_ohm_m2": 25.6, "resistivity_times_mean_free_path_along_worst_axis_1e-16_ohm_m2": 35.9}, "ground_state": {"method": "r²SCAN", "program": "dft", "energy_above_hull_meV_per_atom": 2, "magnetic_order": "none"}, "notes_on_the_results": {"notes": ["The plasma frequency is 2.22 eV in the ab plane and 2.67 along c, with a root mean square of 2.38. On their own k-mesh, these sums have 0.31 states per eV and atom at the Fermi level.", "The resistivity times λ is 35.9 × 10⁻¹⁶ Ω m² in the ab plane and 25.6 along c, with a harmonic mean of 31.6."]}, "run_times": {"this_property": ["r²SCAN single point with band energies (10 atoms, 256 k-points, bands at 60 k-points): 33 s on 4 vCPUs (Intel Xeon).", "r²SCAN single point with band energies, 4 runs (10 atoms, 256 k-points): from 13 s (bands at 168 k-points) to 28 s (bands at 320 k-points) on 16 vCPUs (AMD EPYC), summing to 72 s.", "BoltzTraP2, band interpolation and Boltzmann transport, 3 runs (10 atoms, 5 bands): from 3 s (60 irreducible k-points) to 4 s (414 irreducible k-points) on 4 vCPUs (AMD EPYC), summing to 11 s.", "Together these used 22 vCPU-minutes."]}}